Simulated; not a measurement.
{"formula": "LaZn2PN4", "space_group": "I-42m", "property": "surface energy and band edges", "of": {"face": "(1 0 1)", "termination": "half a plane of La, with N at 0.75 Å beneath it as cut"}, "method": {"name": "r²SCAN on a slab, with HSE06 for the band edges that are marked so", "program": "dft", "known_error": "In our tests on ten faces, ionisation energies were on average 0.4 eV off in HSE06 and 0.8 in r²SCAN, and up to 1.1 and 1.7 too low (MgO), and seven faces' affinities 0.3 and 0.4 eV off on average, and up to 0.9 and 1.2; the surface energy is untested."}, "notes": ["The band edges are the crystal's own, and leave out the face's states in the gap.", "The cut leaves half of one plane on each side, and a face that ends in a whole plane can have very different values.", "The cut breaks 17.5 La–N (2.51 to 2.89 Å) and 8.8 Zn–N (2.07 Å) bonds per nm², besides 17.5 La–Zn (3.14 Å) contacts, for the two new faces together.", "The slab is bare and stoichiometric. A learned potential (PET-OMat) chose its cut and starting positions, from which r²SCAN relaxed it, with its middle held. A reconstruction may have been missed.", "The remaining notes are on the crystal's structure and ground state.", "The gap in r²SCAN is typically 20 to 30% too narrow, by our tests."], "caution": "Some of these results are doubtful; see the notes after them.", "structure": {"cell": {"a": 5.23, "c": 6.98}, "sites": [["La", "2a", 0, 0, 0], ["Zn", "4d", 0, 0.5, 0.25], ["P", "2b", 0, 0, 0.5], ["N", "8i", 0.1849, 0.1849, 0.3655]], "relaxed_in": "r²SCAN", "starting_structure": "a calculated one from the Alexandria database", "slab": {"atoms": 80, "thickness_A": 20.9, "surface_cell": {"a": 5.23, "b": 8.72, "gamma": 90.0}}}, "values": {"surface_energy_J_per_m2": 1.57, "ionisation_energy_eV": 2.95, "electron_affinity_eV": 0.68, "ionisation_energy_hse06_eV": 3.33, "electron_affinity_hse06_eV": 0.12, "gap_at_face_eV": 1.54, "empty_surface_states_below_conduction_bottom_eV": 0.73, "tensile_surface_stress_averaged_over_directions_N_per_m": 2.0, "outer_atoms_move_out_from_slab_middle_A": {"La": -0.18}}, "ground_state": {"method": "r²SCAN", "program": "dft", "energy_above_hull_meV_per_atom": 0, "magnetic_order": "none"}, "notes_on_the_results": {"notes": ["The lowest of the face's empty states lies only 1.41 eV under the vacuum level, and so may reach well outside the face."]}, "run_times": {"this_property": ["The learned potential PET-OMat, first guess at the structure, which DFT may not use (8 atoms): 11 s on 4 vCPUs (AMD EPYC).", "The learned potential PET-OMat, screening and relaxations of candidate slabs, 3 runs (at most 128 atoms): from 43 s (1 face) to 6.7 min (13 faces) on 16 vCPUs, summing to 8.6 min.", "r²SCAN relaxation in a fixed cell, 6 runs (cell with vacuum): from 16 s (32 atoms, 12 k-points, 5 steps) to 61 s (96 atoms, 8 k-points, 6 steps) on 16 vCPUs (AMD EPYC), summing to 3.6 min.", "r²SCAN single point, 4 runs (cell with vacuum): from 19 s (48 atoms, 12 k-points) to 35 s (96 atoms, 8 k-points) on 16 vCPUs (AMD EPYC), summing to 1.8 min.", "r²SCAN single point, 8 runs: from 10 s (8 atoms, 136 k-points) to 43 s (48 atoms, 12 k-points, cell with vacuum) on 4 vCPUs (AMD EPYC), summing to 3.5 min.", "r²SCAN single point with band energies, 3 runs (cell with vacuum): from 19 s (48 atoms, 12 k-points, bands at 22 k-points) to 1.7 min (96 atoms, 8 k-points, bands at 18 k-points) on 16 vCPUs (AMD EPYC), summing to 3.2 min.", "r²SCAN single point with band energies, 2 runs (8 atoms, bands at 1 k-point): 6 s (75 k-points) and 7 s (5×5×5 k-mesh) on 4 vCPUs (AMD EPYC).", "HSE06 single point with band energies (8 atoms, 5×5×5 k-mesh, bands at 4 k-points): 12 s on 16 vCPUs (AMD EPYC).", "HSE06 single point, 3 runs (cell with vacuum): from 38 s (32 atoms, 6 k-points) to 60 s (48 atoms, 6 k-points) on 16 vCPUs (AMD EPYC), summing to 2.6 min.", "Together these used 5.6 vCPU-hours.", "These runs were for 3 cuts of its faces together."]}}